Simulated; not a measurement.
{"formula": "Cd8Te7Se", "space_group": "F-43m", "property": "point defect", "of": {"defect": "Te on Se's site"}, "method": {"name": "HSE06 supercell at one k-point, with the atoms relaxed from where r²SCAN+rVV10 left them after a search in PBEsol, and corrected for its size, with r²SCAN+rVV10's changes of energy in a larger supercell of 128 atoms", "program": "VASP 6.6.1, with our DFT code for the band gap and the permittivities, and pydefect 0.10.1 for the correction", "known_error": "This sort of defect wasn't checked systematically, but donors' levels deeper than 0.1 eV were 0.3 eV from measured ones on average, and anion vacancies' 0.5 eV; those tests had no larger supercell and no relaxation in the hybrid."}, "notes": ["Charges from +2 to −2 were calculated, in a supercell of 64 atoms whose images lie 12.9 Å apart. There, at one mean-value k-point, away from Γ, VASP relaxed 13 defect structures with PBEsol, and then, with r²SCAN+rVV10, the best at each charge that the defect held. A relaxation stops, often at its first step in the second functional, once it is predicted to gain under 4 meV more in the first or 8 meV in the second, and that gain is counted. One that runs out of steps may have up to 50 meV left. The size correction (after Kumagai and Oba) uses a static permittivity of 10.5.", "An electron that might trap itself beside it wasn't sought. Only the nearest neighbours are listed, so longer bonds may be left out.", "The remaining notes are on the crystal's structure and ground state.", "Without spin–orbit coupling, a narrow gap in r²SCAN+rVV10 of a compound of Sb, Te, Hg or Tl can be too wide as well as too narrow.", "With spin–orbit coupling a gap in r²SCAN+rVV10 is usually too narrow, so it needn't be nearer the real one than the gap without."], "caution": "The crystal's structure or ground state is in some doubt; see the notes after the results.", "structure": {"cell": {"a": 12.931}, "sites": [["Cd", "16e", 0.1254, 0.1254, 0.1254], ["Cd", "16e", 0.6201, 0.6201, 0.6201], ["Te", "4a", 0, 0, 0], ["Te", "24g", 0.5011, 0.25, 0.25], ["Se", "4b", 0.5, 0.5, 0.5]], "relaxed_in": "r²SCAN+rVV10", "starting_structure": "an ordered model of a disordered alloy, made by putting other elements into a structure from the Materials Project or the Crystallography Open Database and relaxing it with the learned potential PET-OMat"}, "values": {"host_band_gap_eV": 1.4, "stable_charges": [0], "transition_levels": []}, "ground_state": {"method": "r²SCAN+rVV10", "program": "our DFT code", "energy_above_hull_meV_per_atom": 7, "magnetic_order": "none"}, "notes_on_the_results": {"notes": ["VASP then relaxed the perfect cell and one of the defect's structures in HSE06, on the same lattice but without dispersion forces. The perfect cell's atoms moved by up to 0.01 Å, which gained 0.00 eV, and the defect's structures were given the same moves beforehand. The valence-band top is the perfect cell's highest level, moved by r²SCAN's step from its k-point to the true top. The gap of 1.40 eV is HSE06's by our DFT code on r²SCAN's structure, plus the 0.01 eV by which relaxing widened it at the cell's k-point. These values leave out spin–orbit coupling, which narrows the ground state's gap by 0.25 eV.", "With r²SCAN+rVV10, VASP also relaxed the states that are stable or nearly so in a larger supercell, of 128 atoms whose images lie 18.3 Å apart, and corrected them likewise. That changed their energies by 0.00 eV at 0. HSE06 wasn't run in that cell, and its energies at those charges are given the same changes.", "The defect is neutral at every Fermi level, with no level found in the gap. No positive state was found to be stable in the gap. No negative state was found to be stable in the gap.", "Counting from the valence-band top, the study from r²SCAN+rVV10's energies, in HSE06's gap of 1.39 eV on r²SCAN's structure, has no level in the gap.", "At a charge of 0, it has 4 Cd at 2.83 Å, where Se had 4 Cd at 2.70 Å.", "The defect's own relaxation in HSE06 gained 0.00 eV at 0.", "The remaining notes are on the crystal's structure and ground state.", "The ground state's band edges weren't searched for again with spin–orbit coupling, so its gap with that may be too wide."]}, "run_times": {"this_property": ["Our DFT code, r²SCAN single point, 2 runs (16 atoms): 13 s (16 k-points) and 24 s (4×4×4 k-mesh) on 4 vCPUs (AMD EPYC).", "Our DFT code, r²SCAN single point with band energies, 3 runs (16 atoms): from 15 s (16 k-points, bands at 2 k-points) to 37 s (16 k-points, bands at 22 k-points) on 4 vCPUs (AMD EPYC), summing to 67 s.", "Our DFT code, HSE06 single point with band energies (16 atoms, 3×3×3 k-mesh, bands at 1 k-point): 1.8 min on 16 vCPUs (AMD EPYC).", "Our DFT code, r²SCAN DFPT Γ-point phonons, permittivity and Born charges with their ground state (16 atoms, 4×4×4 k-mesh, 6×6×6 k-mesh for the density and further k-points of its own for the field's response): 3.1 min on 16 vCPUs (AMD EPYC).", "pydefect, finite-size charge corrections, 12 runs: 2 to 4 s each on 4 vCPUs (AMD EPYC), summing to 30 s.", "Its runs, timed or not, include those on the perfect crystal, and the semilocal search for the defect's structures."]}}